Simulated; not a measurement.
{"material": "amorphous SiO₂/largely crystalline HfO₂ with an oxide layer of 50% Li and 50% Sn, at 3.6×10¹⁴ cations/cm²", "family": "thinner and thicker dipole layers between amorphous silica and largely crystalline hafnia", "design": {"dopant": "Sn", "codopant": "Li", "share": 50, "cations": 4}, "added_cations_1e14_per_cm2": {"Li": 1.81, "Sn": 1.81}, "method": "Learned potentials made this structure. NEP89 quenched the two films, and PET-MAD relaxed them, and then, with every mass set to 25 u, melted the middle of the stack at 5000 K, held it at 3200 K for 4.5 ps, cooled it to 1400 K in 9 ps and then to 100 K, and relaxed it. r²SCAN at 500 eV (PAW, Γ point, dipole correction) then relaxed it for up to 12 steps, towards 0.12 eV/Å. Atoms tagged 0 stayed where the potentials put them, and those tagged 2 moved as one body. The undoped stacks' and crystalline oxides' values were calculated beforehand in the DFT code, with the same PAW files. A threshold shift is the vacuum step of a blank, which is the same stack with a layer of HfO₂, less this stack's. The blank's layer has as many cations as this one. What HSE06 adds to the blank is taken from a blank with eight. No cell was tested for whether bonds still join the silica to the hafnia.", "check_against_measurements": "At this dose the method failed its check. With La, Al and Y, mean shifts from the blank were 0.165 V off, where predicting no shift gives 0.166, though the three came out in the measured order. From the stack with no layer, which wasn't the check's zero, they were 0.05 V off. The measured values were interpolated or scaled from other doses, and the other elements and quantities are unchecked at this one. No measured shift was compared for Li. No measured shift was compared for Sn.", "limits": "There is no silicon channel, gate metal or fixed charge, and the layer was put at the interface by hand. The potentials have no explicit long-range electrostatics. PET-MAD's energies favour large dipoles more than r²SCAN's do, so it probably exaggerates differences between layers. The slab's free faces can set its gap. The melt's height is fixed by an assumed volume for each oxide, which the added thickness mostly repeats.", "note": "This is one small glass. Its step scatters from glass to glass by 0.6 to 1.2 V, depending on the layer, so only the mean of many is a prediction. A state's shares are as the DFT code divides it among the atoms, and another division would give other shares.", "zero_of_the_shifts": "The blank only adds HfO₂ to HfO₂, which should shift nothing, yet its vacuum step lies 0.21 ± 0.05 V from that of the stack with no layer, for an unknown cause. So the zero of these shifts is unsure by about that much, and those from the blank were mostly more negative than the measured ones.", "threshold_shift_of_all_cells_V": {"mean": -0.306, "standard_error": 0.077, "cells": 124, "mean_from_the_stack_with_no_layer": -0.094}, "r2SCAN": {"vacuum_step_hafnia_less_silica_eV": -1.835, "slab_gap_eV": 2.615, "highest_filled_state_shares": {"Si": 0.05, "O": 0.93, "Hf": 0.0, "Li": 0.02, "Sn": 0.0}, "lowest_empty_state_shares": {"Si": 0.01, "O": 0.55, "Hf": 0.2, "Li": 0.0, "Sn": 0.24}, "threshold_shift_V": 0.233, "largest_force_left_eV_per_angstrom": 0.056, "dopants": {"Li": {"effective_coordination_number": 1.93, "oxygen_bond_angstrom": 1.814, "share_of_its_oxygens_on_Si": 0.25, "share_of_its_oxygens_on_Hf": 0.75}, "Sn": {"effective_coordination_number": 5.19, "oxygen_bond_angstrom": 2.033, "share_of_its_oxygens_on_Si": 0.18, "share_of_its_oxygens_on_Hf": 0.91}}, "Si_O_Si_bridges": 42, "oxygens_on_one_Si": 12, "O_O_bonds": 0}, "structure_from_the_learned_potentials": {"cell_angstrom": [10.5, 10.5, 28.0], "elements": "Si Si O O Si O O Si O Si Si Si O O O O Si Si O O O O Si O O O O O Si O Si O O O O O Si O Si O Si O O O O O O O O O Si O Si Si Si Si O Si O O O O O Si Si O O O O O O Si O O O O O O Hf O O O O O Hf O O Hf O Hf O O Hf O O O Hf Hf O Hf Hf O O Hf O O O O Hf Hf O Hf Hf Hf O O O O Hf O O O O O O O Hf O Hf Hf O O Hf O O O O Hf Hf Hf O Hf O O O Li Sn O O Sn O O Li", "tags": "100111101110010111010010101001011010100111000111111010001110000100111010112212212112222221111121121222211212222121211112221111112122212121211122111111111", "positions_angstrom": [[5.32, 3.8, 14.05], [10.06, 7.42, 6.507], [2.42, 7.739, 7.645], [3.871, 7.908, 9.842], [7.713, 9.661, 14.007], [0.396, 3.334, 9.596], [6.413, 5.318, 10.543], [6.4, 3.985, 7.053], [5.102, 8.837, 12.009], [2.412, 1.001, 12.383], [8.376, 1.162, 12.169], [7.18, 6.887, 6.2], [9.618, 8.591, 7.559], [3.862, 0.484, 12.926], [2.889, 2.609, 8.569], [0.879, 9.434, 10.306], [9.513, 2.694, 10.146], [7.814, 5.051, 9.698], [6.654, 5.325, 6.111], [9.501, 6.101, 13.983], [2.307, 5.9, 5.85], [6.117, 7.909, 5.47], [5.084, 4.872, 11.289], [0.992, 3.598, 7.043], [4.063, 4.266, 10.218], [8.722, 7.001, 5.641], [0.137, 7.902, 12.481], [6.251, 1.048, 8.617], [8.091, 9.01, 7.923], [3.963, 4.703, 14.419], [3.432, 8.661, 8.495], [2.336, 1.012, 10.74], [0.396, 1.164, 15.102], [0.709, 1.144, 8.491], [8.53, 3.866, 10.594], [4.889, 4.062, 7.623], [0.323, 6.977, 13.863], [2.571, 5.163, 8.324], [4.986, 8.916, 6.095], [2.562, 8.091, 11.965], [1.633, 0.2, 9.505], [1.347, 10.295, 12.768], [0.806, 8.001, 5.603], [0.138, 6.085, 7.268], [6.625, 2.439, 6.472], [4.415, 0.146, 16.95], [9.739, 1.691, 11.434], [5.228, 3.735, 12.424], [8.733, 1.716, 9.083], [8.664, 6.358, 9.711], [4.043, 7.768, 11.413], [2.778, 10.134, 8.488], [1.21, 8.966, 11.86], [1.266, 2.675, 8.378], [3.678, 4.028, 8.69], [6.469, 0.862, 6.992], [4.43, 6.27, 11.964], [4.74, 9.698, 13.372], [7.161, 1.131, 11.082], [7.447, 4.266, 8.252], [7.717, 10.283, 6.936], [4.834, 8.659, 7.701], [3.55, 8.438, 5.408], [7.52, 0.75, 9.558], [1.484, 5.181, 7.098], [7.299, 7.582, 7.686], [2.109, 2.45, 13.004], [7.943, 9.64, 9.43], [7.655, 8.076, 14.029], [5.354, 0.035, 6.067], [4.616, 8.158, 18.286], [2.321, 7.546, 6.03], [2.862, 6.58, 16.555], [8.62, 10.361, 15.171], [3.591, 4.403, 22.541], [6.036, 7.897, 22.588], [7.582, 0.988, 18.983], [6.356, 6.145, 20.776], [7.473, 0.897, 21.056], [0.366, 2.949, 18.066], [3.635, 6.142, 20.58], [5.504, 5.783, 18.006], [2.193, 7.796, 18.882], [8.89, 9.645, 20.579], [7.474, 4.396, 21.062], [8.844, 7.897, 22.537], [3.59, 0.898, 22.531], [2.224, 7.894, 21.058], [6.031, 0.892, 22.581], [1.792, 3.78, 14.422], [7.909, 6.399, 16.662], [6.145, 10.194, 14.062], [8.404, 9.714, 18.392], [4.776, 2.759, 17.695], [8.838, 0.899, 22.533], [0.088, 5.916, 17.852], [7.675, 6.243, 14.712], [10.138, 6.145, 22.165], [7.665, 7.718, 18.91], [2.225, 4.396, 21.062], [4.889, 9.643, 22.16], [6.355, 2.647, 20.774], [1.11, 9.646, 20.778], [3.708, 6.723, 14.747], [7.882, 2.43, 16.633], [6.035, 4.392, 22.592], [0.521, 8.023, 15.129], [8.883, 2.65, 20.58], [4.887, 6.144, 22.168], [2.221, 0.897, 21.06], [3.634, 2.653, 20.581], [1.058, 7.467, 17.184], [7.476, 7.895, 21.062], [2.41, 2.779, 18.008], [1.106, 6.144, 20.771], [9.71, 0.579, 17.644], [5.597, 6.924, 15.418], [6.694, 4.604, 14.337], [9.204, 2.198, 15.061], [8.842, 4.403, 22.538], [3.638, 9.643, 20.575], [1.104, 2.646, 20.771], [2.404, 0.938, 18.913], [3.884, 8.649, 14.277], [2.604, 4.554, 18.89], [1.799, 9.452, 16.894], [5.733, 1.555, 16.594], [8.1, 2.071, 13.451], [10.137, 9.644, 22.167], [3.703, 6.227, 18.506], [0.786, 7.893, 22.588], [0.78, 0.897, 22.589], [4.886, 2.645, 22.167], [10.366, 3.73, 14.751], [0.785, 4.393, 22.588], [7.916, 4.282, 18.854], [3.594, 7.896, 22.53], [3.266, 9.748, 18.23], [10.136, 2.646, 22.165], [6.211, 7.627, 17.228], [6.926, 9.504, 17.115], [9.03, 2.43, 18.399], [6.36, 9.644, 20.768], [8.884, 6.147, 20.579], [1.677, 6.007, 13.987], [8.994, 7.8, 10.655], [0.028, 10.009, 16.03], [9.83, 8.56, 17.409], [5.314, 2.418, 14.869], [8.77, 6.04, 18.459], [8.472, 10.097, 12.619], [2.412, 3.093, 16.096], [6.043, 4.052, 18.186]]}, "structure_after_r2SCAN": {"cell_angstrom": [10.5, 10.5, 28.0], "elements": "Si Si O O Si O O Si O Si Si Si O O O O Si Si O O O O Si O O O O O Si O Si O O O O O Si O Si O Si O O O O O O O O O Si O Si Si Si Si O Si O O O O O Si Si O O O O O O Si O O O O O O Hf O O O O O Hf O O Hf O Hf O O Hf O O O Hf Hf O Hf Hf O O Hf O O O O Hf Hf O Hf Hf Hf O O O O Hf O O O O O O O Hf O Hf Hf O O Hf O O O O Hf Hf Hf O Hf O O O Li Sn O O Sn O O Li", "tags": "100111101110010111010010101001011010100111000111111010001110000100111010112212212112222221111121121222211212222121211112221111112122212121211122111111111", "positions_angstrom": [[5.176, 3.903, 14.093], [10.06, 7.42, 6.507], [2.42, 7.739, 7.645], [3.844, 7.944, 9.864], [7.558, 9.769, 14.059], [0.399, 3.325, 9.606], [6.39, 5.279, 10.544], [6.4, 3.985, 7.053], [5.002, 8.885, 12.069], [2.304, 1.058, 12.396], [8.318, 1.222, 12.195], [7.18, 6.887, 6.2], [9.618, 8.591, 7.559], [3.754, 0.558, 12.942], [2.889, 2.609, 8.569], [0.872, 9.441, 10.31], [9.509, 2.7, 10.158], [7.796, 5.052, 9.702], [6.654, 5.325, 6.111], [9.337, 6.234, 14.085], [2.307, 5.9, 5.85], [6.117, 7.909, 5.47], [5.047, 4.894, 11.293], [0.992, 3.598, 7.043], [4.038, 4.269, 10.221], [8.722, 7.001, 5.641], [0.049, 7.957, 12.509], [6.251, 1.048, 8.617], [8.091, 9.01, 7.923], [3.821, 4.82, 14.438], [3.432, 8.661, 8.495], [2.273, 1.052, 10.75], [0.223, 1.255, 15.124], [0.709, 1.144, 8.491], [8.535, 3.882, 10.594], [4.889, 4.062, 7.623], [0.176, 7.081, 13.924], [2.571, 5.163, 8.324], [4.986, 8.916, 6.095], [2.494, 8.087, 11.995], [1.627, 0.204, 9.506], [1.266, 10.328, 12.775], [0.806, 8.001, 5.603], [0.138, 6.085, 7.268], [6.625, 2.439, 6.472], [4.203, 0.311, 17.036], [9.699, 1.714, 11.467], [5.144, 3.793, 12.47], [8.738, 1.715, 9.096], [8.62, 6.374, 9.722], [3.984, 7.798, 11.437], [2.778, 10.134, 8.488], [1.154, 8.988, 11.877], [1.266, 2.675, 8.378], [3.678, 4.028, 8.69], [6.469, 0.862, 6.992], [4.412, 6.304, 11.936], [4.609, 9.769, 13.405], [7.136, 1.156, 11.076], [7.447, 4.266, 8.252], [7.717, 10.283, 6.936], [4.834, 8.659, 7.701], [3.55, 8.438, 5.408], [7.518, 0.755, 9.563], [1.484, 5.181, 7.098], [7.299, 7.582, 7.686], [1.982, 2.499, 13.038], [7.944, 9.644, 9.431], [7.477, 8.185, 14.106], [5.354, 0.035, 6.067], [4.392, 8.316, 18.336], [2.321, 7.546, 6.03], [2.662, 6.706, 16.624], [8.428, 10.475, 15.248], [3.367, 4.57, 22.611], [5.812, 8.064, 22.659], [7.379, 1.15, 19.048], [6.132, 6.312, 20.847], [7.249, 1.065, 21.127], [0.16, 3.099, 18.113], [3.411, 6.309, 20.651], [5.304, 5.959, 18.111], [1.969, 7.949, 18.956], [8.666, 9.812, 20.65], [7.25, 4.564, 21.133], [8.62, 8.065, 22.608], [3.366, 1.065, 22.602], [2.001, 8.062, 21.128], [5.807, 1.06, 22.652], [1.646, 3.869, 14.428], [7.718, 6.549, 16.744], [5.999, 10.3, 14.093], [8.203, 9.88, 18.453], [4.623, 2.91, 17.751], [8.614, 1.067, 22.603], [-0.119, 6.081, 17.961], [7.506, 6.365, 14.797], [9.914, 6.312, 22.236], [7.457, 7.888, 18.982], [2.001, 4.564, 21.133], [4.666, 9.81, 22.23], [6.131, 2.815, 20.844], [0.886, 9.813, 20.849], [3.532, 6.826, 14.825], [7.708, 2.601, 16.682], [5.811, 4.56, 22.662], [0.361, 8.144, 15.181], [8.66, 2.818, 20.65], [4.663, 6.311, 22.238], [1.997, 1.064, 21.131], [3.41, 2.82, 20.652], [0.864, 7.606, 17.249], [7.252, 8.062, 21.132], [2.202, 2.943, 18.065], [0.882, 6.312, 20.842], [9.504, 0.737, 17.684], [5.413, 7.044, 15.511], [6.531, 4.727, 14.417], [9.044, 2.318, 15.107], [8.618, 4.57, 22.608], [3.414, 9.81, 20.646], [0.88, 2.813, 20.841], [2.189, 1.106, 18.983], [3.739, 8.741, 14.323], [2.391, 4.709, 18.953], [1.592, 9.598, 16.967], [5.564, 1.683, 16.674], [8.017, 2.166, 13.453], [9.913, 9.812, 22.238], [3.495, 6.383, 18.58], [0.562, 8.06, 22.658], [0.557, 1.064, 22.66], [4.663, 2.813, 22.237], [10.226, 3.824, 14.769], [0.561, 4.56, 22.659], [7.71, 4.451, 18.915], [3.37, 8.063, 22.601], [3.052, 9.918, 18.301], [9.912, 2.813, 22.235], [5.997, 7.792, 17.299], [6.709, 9.677, 17.198], [8.822, 2.594, 18.458], [6.137, 9.811, 20.839], [8.66, 6.315, 20.65], [1.513, 6.092, 14.055], [8.96, 7.814, 10.656], [-0.169, 10.132, 16.082], [9.628, 8.709, 17.471], [5.166, 2.533, 14.934], [8.56, 6.208, 18.538], [8.377, 10.173, 12.701], [2.22, 3.276, 16.156], [5.886, 4.241, 18.13]]}, "run_times": ["melt and quench of 2 cells with the learned potential PET-MAD, 64 runs (153 atoms): 2,410 to 6,810 s each on 4 vCPUs (AMD EPYC, Intel Xeon).", "r²SCAN relaxation, 128 runs (153 atoms): 100 to 807 s each on 16 vCPUs (AMD EPYC, Intel Xeon).", "HSE06 single point, 4 runs (153 atoms): 536 to 932 s each on 16 vCPUs (AMD EPYC, Intel Xeon)."]}